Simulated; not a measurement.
{"material": "Fm-3m BaF₂(111) on monolayer MoSe₂", "what": "A dielectric film's permittivity, and the inverse capacitance of its ideal interface, calculated in r²SCAN+rVV10", "check_against_measurements": "The interface capacitance from this method failed its check against measurements, so it is only an ideal, abrupt interface's and shouldn't be taken for a real device's. On six measured capacitors it did worse than guessing, being about 60 m²/F too low for two of amorphous Al₂O₃, for which sapphire stood in, and from 7 too low to 9 too high for the others. The permittivities were far better than guessing, but also missed the bars that were set beforehand: the static one through a few crystals with soft modes, and the electronic one narrowly.", "cell": {"method": "Both lattices are from r²SCAN+rVV10 in VASP, and the channel is strained to fit the film. This is the pair's smallest fit, whose faces needn't be those that would grow. The learned potential PET-MAD, with D3's dispersion, relaxed 32 placings and chose the endings and how the two lie, on a thicker channel that was then cut to one layer. r²SCAN+rVV10 in our DFT code then relaxed the stack to 0.01 eV/Å, within any symmetry that it nearly had, and with the channel's furthest plane of atoms held where that potential left it. The DFT runs have no spin. It wasn't searched for unstable modes, and nothing tests whether the two would react.", "film": {"bulk_lattice_lengths_A": [6.155, 6.155, 6.155], "atoms": 72, "thickness_between_outer_atoms_A": 19.4, "plane_at_the_interface_before_relaxing": "4 F"}, "channel": {"bulk_lattice_lengths_A": [3.31, 3.31, 13.126], "atoms": 21, "thickness_between_outer_atoms_A": 3.3, "plane_at_the_interface_before_relaxing": "7 Se", "strain_in_the_plane": "−0.6% and −0.6%"}, "shortest_distance_across": "3.06 Å, from the channel's Se to the film's F"}, "warnings": ["The film meets the channel with a bare cut of its crystal, whose atoms lack neighbours. A real, passivated face may lie further off, and each Å of vacuum adds 11.3 m²/F."], "definitions": "The permittivity is along the film's normal. For a film of thickness t, 1/C per area is t/(ε ε₀) plus this one interface's inverse capacitance, and a capacitor's other interface adds its own. t counts from where the film would begin if all its atoms had the density of its middle, and each Å by which that plane is moved into the film adds 11.29/ε m²/F. A negative value only means that the film acts thinner than t. The added oxide thickness is the same quantity in Å of SiO₂. The channel's quantum capacitance is left out, and is a further term in series, which can be far larger. Here t counts from 1.87 Å above the channel's highest atom. Our DFT code's own output counts t from the input's dielectric_boundary, midway between the two sides, so it prints another value.", "with_relaxed_ions": {"method": "r²SCAN+rVV10, on 3×3 k-points with 0.026 eV of Fermi–Dirac smearing. A charged sheet over the film draws in 3×10¹² electrons per cm², and the values come from a straight line through the potential's change in the film. The ions relax in its field, at 0 K, with the film free along its normal and in shear but clamped in its plane. In a first attempt the gate moved an atom by 0.80 Å, so the stack was relaxed more tightly beforehand. That moved atoms up to 0.21 Å from the structure below, and for these values t counts from 1.86 Å above the highest atom under the film.", "program": "Our DFT code (PAW, 500 eV)", "known_error": "The permittivity was a median of 4% from measurements at room temperature, on 39 crystals, but four of the five measured above 30 came out 18 to 110% too high. The inverse capacitance failed its check, and in trials on about 40 stacks a thicker film, a tighter relaxation or an electrode's finer k-mesh moved it by up to 0.8 m²/F, but for one that then fell into another structure.", "warnings": ["Some of these results are doubtful; see the notes after them."], "why_null": "The gate moved an atom by 0.87 Å, which is no longer a linear response.", "errors_from_the_lines_bend_and_any_leak_alone": {"permittivity": 0.007, "inverse_capacitance_m2_per_F": 0.02}, "static_permittivity": null, "inverse_interface_capacitance_m2_per_F": null, "added_oxide_thickness_A": null, "notes_on_the_results": {"warnings": ["The structure below isn't a minimum, as a tighter relaxation moved atoms by up to 0.21 Å. The frozen values are from before that and the relaxed ones from after, so they differ by more than the ions' response."]}}, "with_frozen_ions": {"method": "r²SCAN+rVV10, on 3×3 k-points with 0.026 eV of Fermi–Dirac smearing. A charged sheet over the film draws in 3×10¹² electrons per cm², and the values come from a straight line through the potential's change in the film. The ions are frozen.", "program": "Our DFT code (PAW, 500 eV)", "known_error": "The permittivity was 5% too high on average, against 36 measured crystals. This inverse capacitance wasn't compared with measurements. A k-mesh twice as fine moved it by up to 0.3 m²/F on ten electrodes. VASP repeated it within 0.5 on five of the six stacks that had a value in both codes.", "warnings": ["Some of these results are doubtful; see the notes after them."], "errors_from_the_lines_bend_and_any_leak_alone": {"permittivity": 0.001, "inverse_capacitance_m2_per_F": 0.02}, "electronic_permittivity": 2.3, "inverse_interface_capacitance_m2_per_F": 8.7, "added_oxide_thickness_A": 3.0, "notes_on_the_results": {"warnings": ["The structure below isn't a minimum, as a tighter relaxation moved atoms by up to 0.21 Å. The frozen values are from before that and the relaxed ones from after, so they differ by more than the ions' response."]}}, "bulk_crystal": {"method": "The dielectric response of the film's bulk crystal in r²SCAN+rVV10, along the film's normal, at 0 K and in a fixed cell", "program": "our DFT code", "known_error": "Against measurements, the electronic value was 5% too high on average (41 crystals). The static one was a median of 5% off (43), but up to 60% too high where a mode is soft, and over three times too high in rutile.", "pressure_at_this_lattice_GPa": 0.2, "static_permittivity": 7.33, "electronic_permittivity": 2.3}, "structure": {"about": "As relaxed above. The first 72 atoms are the film's.", "cell_in_the_plane_A": [[8.705, 0.0], [-4.352, 7.539]], "symbols": "F Ba F F Ba F F Ba F F Ba F F Ba F F Ba F F Ba F F Ba F F Ba F F Ba F F Ba F F Ba F F Ba F F Ba F F Ba F F Ba F F Ba F F Ba F F Ba F F Ba F F Ba F F Ba F F Ba F F Ba F Se Mo Se Se Mo Se Se Mo Se Se Mo Se Se Mo Se Se Mo Se Se Mo Se", "positions_A": "4.34 7.53 31.60; 2.16 1.25 30.80; -0.01 2.51 29.89; 2.16 1.25 28.16; -0.01 2.51 27.25; -0.01 -0.01 26.36; -0.01 2.51 24.58; -0.01 -0.01 23.69; 2.16 1.25 22.79; -0.01 -0.01 21.02; 2.16 1.25 20.12; -0.02 2.50 19.23; 2.16 1.25 17.45; -0.02 2.50 16.56; -4.37 7.53 15.64; -0.03 2.50 13.92; -0.02 0.00 13.00; 2.17 1.27 12.21; 6.51 3.76 31.60; -0.01 5.02 30.80; -2.19 6.28 29.89; -0.01 5.02 28.16; -2.19 6.27 27.25; -2.19 3.76 26.36; -2.19 6.27 24.58; -2.19 3.76 23.69; -0.02 5.02 22.79; -2.19 3.76 21.02; -0.02 5.02 20.12; -2.19 6.27 19.23; -0.02 5.02 17.45; -2.19 6.27 16.55; 6.51 3.76 15.64; -2.19 6.28 13.90; 6.51 3.75 13.01; 0.00 4.99 12.26; -0.01 7.53 31.60; 6.51 1.25 30.80; 4.34 2.51 29.89; 6.51 1.25 28.16; 4.34 2.51 27.25; 4.34 -0.01 26.36; 4.34 2.51 24.58; 4.34 -0.01 23.69; 6.51 1.25 22.79; 4.34 -0.01 21.02; 6.51 1.25 20.13; 4.34 2.50 19.23; 6.51 1.25 17.45; 4.34 2.50 16.56; -0.02 7.53 15.64; 4.35 2.49 13.92; -0.01 7.53 13.00; 6.50 1.24 12.19; 2.16 3.76 31.60; 4.34 5.02 30.80; 2.16 6.28 29.89; 4.34 5.02 28.16; 2.16 6.27 27.25; 2.16 3.76 26.36; 2.16 6.27 24.58; 2.16 3.76 23.68; 4.34 5.02 22.79; 2.16 3.76 21.01; 4.34 5.02 20.12; 2.16 6.27 19.23; 4.34 5.02 17.45; 2.16 6.28 16.56; 2.16 3.76 15.66; 2.16 6.29 13.92; 2.16 3.76 13.04; 4.31 5.03 12.26; -0.53 5.66 6.00; -1.16 7.46 7.66; -0.54 5.67 9.32; 1.33 0.28 6.01; 0.71 2.07 7.67; 1.32 0.26 9.33; 5.06 4.58 6.00; 4.44 6.37 7.67; 5.07 4.58 9.32; -1.16 2.42 6.01; -1.77 4.22 7.66; -1.15 2.44 9.33; 2.57 6.74 6.01; 6.31 0.99 7.68; 2.57 6.73 9.34; 1.95 3.51 6.01; 1.33 5.30 7.67; 1.95 3.51 9.33; 4.44 1.35 6.01; 3.82 3.14 7.67; 4.44 1.35 9.34"}, "run_times": ["structure search with the learned potential PET-MAD and D3 (114 atoms): 128 s on 16 vCPUs (AMD EPYC).", "r²SCAN+rVV10 relaxation of the stack in our DFT code (93 atoms): 198 s on 16 vCPUs (AMD EPYC).", "r²SCAN+rVV10 gating of the stack with frozen ions in our DFT code (93 atoms): 370 s on 16 vCPUs (Intel Xeon).", "r²SCAN+rVV10 gating of the stack with relaxed ions in our DFT code, 2 runs (93 atoms): 1,447 to 3,632 s each on 32 vCPUs (AMD EPYC).", "r²SCAN+rVV10 dielectric response of the bulk crystal in our DFT code (3 atoms): 16 s on 16 vCPUs (AMD EPYC)."]}